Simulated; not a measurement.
{"formula": "ZrNiSi", "space_group": "Pnma", "property": "phonon-limited electrical resistivity", "method": {"name": "An attempt at harmonic phonons and their coupling to the electrons by linear response in r²SCAN, without spin–orbit coupling, and then at the Boltzmann equation, whose result our own script scales to the converged plasma energy", "program": "dft"}, "notes": ["The DFT code relaxed the crystal again in r²SCAN, where its volume is the same. Linear response gave its harmonic phonons and their coupling to the electrons, on a mesh that stands for a supercell 11 Å wide. The electrons' smearing of 0.4 eV, with which the phonons were calculated, can hide a weak charge-density wave. For the sums over the Fermi surface, the phonons and their coupling were interpolated onto a much denser mesh."], "caution": "Some of these results are doubtful; see the notes after them.", "structure": {"cell": {"a": 6.467, "b": 3.799, "c": 7.252}, "sites": [["Zr", "4c", 0.0152, 0.25, 0.187], ["Ni", "4c", 0.1396, 0.25, 0.5613], ["Si", "4c", 0.2747, 0.25, 0.8885]], "relaxed_in": "r²SCAN", "starting_structure": "a calculated one from the Materials Project"}, "values": {"resistivity_300K_microohm_cm": null}, "ground_state": {"method": "r²SCAN", "program": "dft", "energy_above_hull_meV_per_atom": 0, "magnetic_order": "none"}, "notes_on_the_results": {"notes": ["No value is given. It is a semimetal or a poor metal, with a plasma energy of 1.2 eV in r²SCAN, whose few carriers depend too much on the functional and the mesh.", "The run's numbers follow all the same. They may be far off.", "By the Boltzmann equation, phonons give a perfect crystal 58.4 μΩ cm at 300 K, as the inverse of its mean conductivity. It is 70.5 along a, 49.0 along b and 59.6 along c.", "Carriers, in r²SCAN: a plasma energy of 1.17 eV, 0.11 states per eV per atom at the Fermi level, and a root mean square speed of 0.26 × 10⁶ m/s. The plasma energy is a root mean square over directions. It is 0.970 along a, 1.30 along b and 1.20 along c. The density of states is averaged over much less than 0.1 eV, and a mean over that range differs from it.", "Scattering: λ = 0.06, and λ_tr = 0.06 with each collision counted by how much it turns the current. Half of λ_tr comes from phonons under 22.7 meV. The lifetime, by Drude's formula, is 61.6 fs.", "In μΩ cm, the resistivity is 1207 λ_tr over the square of the plasma energy in eV, times 0.91 for how fully 300 K excites the phonons, and times 1.19 for the rest: the current favours the states that scatter least, and the bands change within kT of the Fermi level. With only the temperature and the phonons' excitation changed, as in Ziman's formula, it rises by 0.393% per K at 300 K, and falls to 6.25 μΩ cm at 77 K, where that formula errs high. Half of the resistivity at 77 K comes from phonons under 20.7 meV.", "The mean free path, weighted by the current, is 21.3 nm. A square wire 8 nm wide along b, the best of three directions at right angles, would have 141 μΩ cm, if its walls scatter every electron diffusely. Wires in other directions may differ: in our two tests on cubic metals, they gave up to 7% more in NiAl, and about twice as much in ReO₃.", "By Drude's formula, the resistivity is scaled from the plasma energy on the Fermi surface's mesh to the converged one. The mean free path isn't scaled, and its change with the mesh isn't given. With an eighth of the points on the mesh for the Fermi surface, the resistivity comes out 3% lower, and changes by up to 3% along single directions, and the wire's differs by under 1%. The density of states on the mesh for the Fermi surface is 22% below the converged one, so λ is probably about as much too low. The figure that is given for the states at the Fermi level is the converged one, and not the mesh's. The phonons' own mesh wasn't refined. At q = (0, 0, 0.5), q = (0, 0.5, 0), q = (0, 0.5, 0.5), q = (0.5, 0, 0.5), q = (0.5, 0.5, 0) and q = (0.5, 0.5, 0.5) in the reciprocal axes of the cell that is given, where a distortion would double the primitive cell, the phonons are merely interpolated, so an instability there could be missed.", "The remaining notes are on the crystal's structure and ground state.", "Learned potentials relaxed some other structures of this formula and put them higher, and DFT didn't calculate them, so one may still be lower."], "on_the_method": {"known_error": "In our tests it gave 0.35 to 1.6 times the measured resistivities of 37 compounds, and typically 0.85 times. Those runs had passed the checks that this one failed."}}, "run_times": {"this_property": ["r²SCAN single point, 2 runs (12 atoms): 7 s (54 k-points) and 26 s (500 k-points) on 4 vCPUs (AMD EPYC).", "r²SCAN relaxation (12 atoms, 224 k-points, 3 steps): 9 s on 16 vCPUs (AMD EPYC).", "r²SCAN DFPT electron–phonon coupling with its ground state, Boltzmann resistivity and Eliashberg equations (12 atoms, 324 k-points, 12-point q-mesh, 6,144-point fine k- and q-mesh): 51 min on 60 vCPUs (Intel Xeon).", "Together these used 51 vCPU-hours."]}}